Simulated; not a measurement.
{"formula": "Fe7SnN2", "space_group": "P4/mmm", "property": "surface energy and work function", "of": {"face": "(1 0 1)", "terminations": ["Fe (out of Fe2N), with 2 Fe at 0.82 Å beneath it as cut", "FeN (out of Fe2N), with FeSn at 0.84 Å, Fe2N at 1.70 Å and 2 Fe at 2.57 Å beneath it as cut"]}, "method": {"name": "r²SCAN on a slab", "program": "dft", "known_error": "In our r²SCAN tests on four faces of Fe and Ni, work functions were 0.25 to 1.0 eV too low, and Fe's mean surface energy matched measurement; other magnets' are untested."}, "notes": ["The slab was started in the crystal's magnetic order, and no other was tried at the face.", "The surface stress is rough: in our test on one face of a metal, it went from 0.8 to 1.9 N/m with the mesh and the thickness.", "The moments are sizes, for each element's outermost atoms, however deep those lie. Each is within a sphere whose radius is about 0.4 of its atom's shortest bond, so a change in that bond at the face changes the value by that alone.", "The cut shares one plane's atoms unevenly between the two sides, and a face that ends in a whole plane can have very different values.", "The cut breaks 42.0 Fe–Fe (2.66 to 2.80 Å), 18.0 Fe–Sn (2.74 to 2.80 Å) and 9.0 Fe–N (1.94 Å) bonds per nm², for the two new faces together.", "The slab's two sides differ, so its energy and stress are their means, and any pair of numbers is in the order of the terminations.", "The slab is bare and stoichiometric. A learned potential (PET-OMat) chose its cut and starting positions, from which r²SCAN relaxed it, with its middle held. A reconstruction may have been missed, and no other thickness was tried.", "The values leave out spin–orbit coupling.", "The remaining notes are on the crystal's structure and ground state.", "The search of magnetic orders also led to another form, with space group P4/mmm and 11.73 Å³ per atom, which is 5 meV per atom lower.", "r²SCAN can give a metal moments that are too large, or that the real one lacks, and can choose the wrong order."], "structure": {"cell": {"a": 3.87, "c": 7.703}, "sites": [["Fe", "1a", 0, 0, 0], ["Fe", "1b", 0, 0, 0.5], ["Fe", "1c", 0.5, 0.5, 0], ["Fe", "4i", 0, 0.5, 0.2364], ["Sn", "1d", 0.5, 0.5, 0.5], ["N", "2g", 0, 0, 0.2478]], "relaxed_in": "r²SCAN", "starting_structure": "a calculated one, made by putting other elements into a structure from the Materials Project or the Crystallography Open Database and relaxing it with the learned potential PET-OMat", "slab": {"atoms": 30, "thickness_A": 10.4, "surface_cell": {"a": 3.87, "b": 8.62, "gamma": 90.0}}}, "values": {"mean_surface_energy_J_per_m2": 1.48, "work_function_eV": [4.03, 4.43], "mean_tensile_surface_stress_averaged_over_directions_N_per_m": 0.5, "outer_atoms_move_out_from_slab_middle_A": [{"Fe": -0.26}, {"Fe": -0.27, "N": -0.12}], "moment_within_spheres_of_topmost_atoms_μB": [{"Fe": 2.9}, {"Fe": 2.74}], "their_moment_within_spheres_in_the_crystal_μB": [{"Fe": 2.45}, {"Fe": 2.45}]}, "ground_state": {"method": "r²SCAN", "program": "dft", "energy_above_hull_meV_per_atom": 94, "magnetic_order": "ferromagnetic"}, "notes_on_the_results": {"notes": ["Another cut of this face gives 1.55 J/m², as the mean of its two sides.", "Another cut of this face gives 1.51 J/m²."]}, "run_times": {"this_property": ["The learned potential PET-OMat, first guess at the structure, which DFT may not use (10 atoms): 8 s on 4 vCPUs (AMD EPYC).", "The learned potential PET-OMat, screening and relaxations of candidate slabs, 3 runs (at most 96 atoms): from 38 s (1 face) to 3.4 min (12 faces) on 16 vCPUs, summing to 5.0 min.", "r²SCAN relaxation in a fixed cell, 5 runs (spin-polarised, cell with vacuum): from 1.9 min (20 atoms, 100 k-points, 6 steps) to 22 min (60 atoms, 25 k-points, 12 steps) on 16 vCPUs (Intel Xeon), summing to 35 min.", "r²SCAN single point, 9 runs (spin-polarised): from 28 s (10 atoms, 1,764 k-points) to 6.7 min (30 atoms, 98 k-points, cell with vacuum) on 16 vCPUs (Intel Xeon), summing to 26 min.", "Together these used 18 vCPU-hours.", "These runs were for 5 cuts of its faces together."]}}